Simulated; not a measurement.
{"reaction": "[MgBr2]2 → 2 MgBr2", "what": "Splitting the dimer of magnesium dibromide, in the gas", "about": "Each species is calculated as one uncharged molecule in vacuum, in its lowest form found, whatever its form in a real solid, liquid or vapour. Molecules are chosen to fill series, and some have never been made.", "series": ["Splitting the dimer of MBr2, in the gas", "Splitting the dimer of MgZ2, in the gas"], "method": {"program": "The DFT code, in Gaussian basis sets, with all electrons and scalar relativity (X2C).", "structures": "Shapes, conformers and spins were searched with the learned potential OrbMol-v2. The lowest few of each spin were then relaxed in PBE0-D3(BJ), which also gave the harmonic vibrations. That used x2c-TZVPPall on C and H, and the energies' basis on other atoms.", "energies": "Single points on those structures, each with a search for lower electronic states, in x2c-TZVPPall (quadruple zeta from K on) with added diffuse functions, and with no counterpoise correction. Open shells are unrestricted, and so is a singlet where that lowers it. Each species has the spin that is lowest in ωB97M-V, which is the main method. ωB97M(2) is a double hybrid.", "CCSD(T)": "On restricted Hartree–Fock orbitals, in x2c-TZVPPall, plus MP2's change on going to x2c-QZVPPall with added diffuse functions. Hf to Hg instead have cc-pwCVTZ-PP and cc-pwCVQZ-PP, with core potentials. The valence is correlated, with any shells just under it, and the rest is frozen. It isn't extrapolated to a complete basis.", "thermal_terms": "An ideal gas at 1 bar, of rigid rotors with PBE0-D3(BJ)'s unscaled harmonic vibrations. The entropy of modes under about 100 cm⁻¹ is damped by Grimme's formula. Only one conformer counts, so entropies and free energies of floppy molecules are rough. All the methods share these terms, and the spin–orbit shift.", "charges_and_bond_orders": "Intrinsic charges and spin populations come from the DFT code's own form of intrinsic atomic orbitals, and bond orders are Wiberg–Mayer indices in similar orbitals.", "spin_orbit_coupling": "Only degenerate radicals' first-order lowering is counted, from their PBE0 orbitals, or for a free atom from the DFT code's built-in PBE atom."}, "check_against_measurements": "This reaction counts as unchecked, as the check had too few cases like it. On 20 measured enthalpies of splitting dimers (halides of Li, Na, K, Al, Ga, In, Sn and Fe, and Al2Me6), ωB97M-V is off by a mean of 5 kJ/mol (3.1%), and passes the marks that were set beforehand.", "check_of_the_search": "Of 139 random reactions that were searched again, with 2.5 times the effort and other random starts, 0 of 263 species and 2 of 32 saddles came out over 4 kJ/mol lower. The largest fall in a barrier was 41 kJ/mol (13%). The reaction enthalpies moved by a mean of 0.1 kJ/mol (0.04%). That leaves out 1 whose repeat hadn't ended.", "products_less_reactants": {"enthalpy_at_298_K_kJ_per_mol": {"ωB97M-V": 155.4, "PBE0-D3(BJ)": 161.5, "r²SCAN-D4": 160.2, "ωB97M(2)": 156.7, "CCSD(T)": 160.3}, "agreement": "The 5 values agree on its sign. They span 6 kJ/mol, or 4% of ωB97M-V's.", "its_parts_kJ_per_mol": {"ωB97M-V electronic energy": 157.9, "spin–orbit shift": 0.0, "PBE0-D3(BJ) zero-point energy": -2.4, "heating to 298 K": -0.2}, "PBE0-D3(BJ)_entropy_at_298_K_J_per_mol_K": 142, "ωB97M-V_Gibbs_energy_at_1_bar_kJ_per_mol": {"298 K": 113, "500 K": 83, "700 K": 52}, "D3(BJ)_dispersion's_part_of_PBE0's_value_kJ_per_mol": 14.3}, "ceilings_on_the_rate": {"method": "A rough ceiling, as no path was searched: the equilibrium constant, times the rate at which the two products would rejoin if every collision of hard spheres 5 Å across did so, and at most kT/h. A barrier to rejoining, a change of spin or the need to line up makes the real rate lower, perhaps by powers of ten. It's the forward rate alone, in the high-pressure limit, so a small molecule at a reactor's pressure can be far slower, and a surface far faster. The rates aren't checked against measurements, and an error of 10 kJ/mol changes one 8-fold at 300 °C. The methods share their entropies, whose error can be tenfold too, and isn't in the spread.", "200 °C": {"log10_of_the_rate_per_s": {"ωB97M-V": -0.3, "PBE0-D3(BJ)": -0.9, "r²SCAN-D4": -0.8, "ωB97M(2)": -0.4, "CCSD(T)": -0.8}, "spread_across_methods_in_powers_of_ten": 0.7, "in_ωB97M-V": {"set_by": "the products' parting", "ΔH_kJ_per_mol": 154, "log10_of_the_prefactor_of_exp(−ΔH/RT)_per_s": 16.7}}, "300 °C": {"log10_of_the_rate_per_s": {"ωB97M-V": 2.7, "PBE0-D3(BJ)": 2.2, "r²SCAN-D4": 2.3, "ωB97M(2)": 2.6, "CCSD(T)": 2.3}, "spread_across_methods_in_powers_of_ten": 0.6, "in_ωB97M-V": {"set_by": "the products' parting", "ΔH_kJ_per_mol": 153, "log10_of_the_prefactor_of_exp(−ΔH/RT)_per_s": 16.7}}, "400 °C": {"log10_of_the_rate_per_s": {"ωB97M-V": 4.9, "PBE0-D3(BJ)": 4.4, "r²SCAN-D4": 4.5, "ωB97M(2)": 4.7, "CCSD(T)": 4.5}, "spread_across_methods_in_powers_of_ten": 0.5, "in_ωB97M-V": {"set_by": "the products' parting", "ΔH_kJ_per_mol": 152, "log10_of_the_prefactor_of_exp(−ΔH/RT)_per_s": 16.7}}}, "species": [{"species": "[MgBr2]2", "name": "magnesium dibromide dimer", "formula": "Br4Mg2", "spin": "singlet", "starts_relaxed": {"by the learned potential": 56, "by DFT, until clearly higher": 4}, "in_PBE0-D3(BJ)": {"bonds_to_the_centre": [{"ligand": "Br", "count": 2, "distances_Å": {"Mg–Br": 2.323}, "bond_order": 0.42, "relaxed_force_constant_N_per_m": 171, "ligand's_intrinsic_charge_e": -0.77}, {"ligand": "Br", "count": 2, "binds": "bridging", "distances_Å": {"Mg–Br": [2.501, 2.501]}, "sum_of_those_bonds'_orders": 0.47, "ligand's_intrinsic_charge_e": -0.73}], "angles_degrees": {"Br–Mg–Br": [96, 132]}, "distance_between_the_centres_Å": 3.341, "bond_order_between_the_centres": 0.0, "centre's_charge_e": {"intrinsic": 1.5, "Bader": 1.68}, "dipole_moment_D": 0.02, "highest_filled_level_eV": -8.15, "orbital_gap_eV": 6.26, "zero_point_energy_kJ_per_mol": 13.3, "entropy_at_298_K_J_per_mol_K": 442, "strongest_harmonic_infrared_bands_[cm⁻¹,km/mol]": [[125, 42], [156, 6], [320, 111], [438, 287]], "atoms_Å": "Mg 0.000 0.000 0.000; Br -0.875 0.767 -2.010; Br 0.336 1.115 2.213; Mg 1.262 -1.108 2.888; Br 2.143 -1.881 4.893; Br 0.924 -2.224 0.675"}}, {"species": "MgBr2", "name": "magnesium dibromide", "formula": "Br2Mg", "spin": "singlet", "starts_relaxed": {"by the learned potential": 8, "by DFT, until clearly higher": 3}, "in_PBE0-D3(BJ)": {"bonds_to_the_centre": [{"ligand": "Br", "count": 2, "distances_Å": {"Mg–Br": 2.314}, "bond_order": 0.43, "relaxed_force_constant_N_per_m": 178, "ligand's_intrinsic_charge_e": -0.77}], "angles_degrees": {"Br–Mg–Br": [180]}, "centre's_charge_e": {"intrinsic": 1.53, "Bader": 1.66}, "dipole_moment_D": 0.0, "highest_filled_level_eV": -8.43, "orbital_gap_eV": 6.54, "zero_point_energy_kJ_per_mol": 5.4, "entropy_at_298_K_J_per_mol_K": 292, "strongest_harmonic_infrared_bands_[cm⁻¹,km/mol]": [[527, 135]], "atoms_Å": "Mg 0.000 0.000 0.000; Br -1.940 0.493 1.162; Br 1.940 -0.493 -1.162"}}], "notes_on_the_results": {"remarks": ["The dimer is bridged by 2 Br."]}, "run_times": ["search over shapes, conformers and spins, with the learned potential OrbMol-v2, 2 runs (3 to 6 atoms): 18 to 70 s each on 4 vCPUs (AMD EPYC).", "PBE0-D3(BJ) relaxations and vibrations, in the DFT code (6 atoms): 516 s on 8 vCPUs (AMD EPYC).", "single points in four functionals, with PBE0's charges and bond orders, in the DFT code (6 atoms): 113 s on 8 vCPUs (AMD EPYC).", "PBE0-D3(BJ) relaxations and vibrations, in the DFT code (3 atoms): 93 s on 4 vCPUs (AMD EPYC).", "single points in four functionals, with PBE0's charges and bond orders, in the DFT code (3 atoms): 54 s on 4 vCPUs (AMD EPYC).", "CCSD(T) in a triple-zeta basis, and MP2 in a quadruple-zeta one, in the DFT code (6 atoms): 139 s on 16 vCPUs (AMD EPYC).", "CCSD(T) in a triple-zeta basis, and MP2 in a quadruple-zeta one, in the DFT code (3 atoms): 10 s on 8 vCPUs (AMD EPYC)."]}